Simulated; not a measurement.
{"formula": "MgAu2HF11", "space_group": "P2_1/c", "property": "one free layer's structure and bands, and the energy to peel it off the crystal", "method": {"name": "r²SCAN+rVV10, with HSE06 for the gap that is marked so", "program": "dft", "known_error": "In our tests its exfoliation energies lay within the wide scatter of measurements for three crystals and 35% under the one measurement for a fourth, the gaps of 11 monolayers were on average a fifth narrower than tunnelling spectra give on a substrate (which itself narrows them), and the ionisation energies of three dichalcogenides were within 0.15 eV of the usual values on a substrate, so that with the narrow gaps their affinities came out 0.4 to 0.6 eV too large, while wide-gap BN's ionisation energy was 1.5 eV too small. Those tests were all without HSE06."}, "notes": ["Energies are for each Å² that the layer has in the crystal.", "The layers touch through hydrogen atoms and may be held by hydrogen bonds, which hold none of the crystals in our tests.", "Here k is in the reciprocal vectors of the layer's cell.", "The layer's other figures leave out spin–orbit coupling.", "The shortest contact between the crystal's layers is H–F.", "The layer was relaxed with about 14 Å of vacuum between its images, keeping its symmetry, and wasn't tested for distortions or unstable vibrations. Its cell is converged to about 0.3% by its stress, with any steps made between relaxations in fixed cells.", "The space group and the ground state are the bulk crystal's, as are the sizes of the errors in the later notes, though their warnings about the method hold for the layer too.", "The remaining notes are on the crystal's structure and ground state.", "In our tests on compounds of Rh, Ir, Pd, Pt or Au with oxygen or a halogen, the gap in r²SCAN+rVV10 was typically 30 to 50% narrower than HSE06's, which may itself be too wide.", "With spin–orbit coupling a gap in r²SCAN+rVV10 is usually too narrow, so it needn't be nearer the real one than the gap without."], "caution": "Some of these results are doubtful; see the notes after them.", "values": {"exfoliation_energy_meV_per_Å2": 16.2, "exfoliation_energy_meV_per_atom": 29, "exfoliation_energy_without_relaxing_the_layer_meV_per_Å2": 54.4, "layer_band_gap_eV": 2.6, "layer_gap_is_direct": true, "layer_valence_top_at": "k = (0.5, 0)", "layer_conduction_bottom_at": "k = (0.5, 0)", "layer_band_gap_hse06_eV": 4.32, "layer_band_gap_with_spin_orbit_eV": 2.49, "layer_ionisation_energy_eV": 9.94, "layer_electron_affinity_eV": 7.34, "layer_magnetic_order": "none", "layer_thickness_between_outermost_nuclei_Å": 9.01, "layer_strain_when_freed_percent": {"least": -4.6, "greatest": -0.9}, "layer_spacing_in_the_crystal_Å": 7.67, "shortest_contact_between_layers_Å": 1.43}, "structure": {"free_layer": {"layer_group_in_its_standard_setting": "p11a", "cell": {"a": 5.23, "b": 9.672, "gamma": 90.91}, "columns": ["element", "x", "y", "height_Å"], "atoms": [["Mg", 0.9513, 0.8635, -0.717], ["Mg", 0.9513, 0.3635, 0.717], ["Au", 0.7484, 0.2753, -2.812], ["Au", 0.4584, 0.6099, -0.571], ["Au", 0.4584, 0.1099, 0.571], ["Au", 0.7484, 0.7753, 2.812], ["H", 0.0124, 0.0252, -2.934], ["H", 0.0124, 0.5252, 2.934], ["F", 0.5957, 0.2765, -4.503], ["F", 0.0231, 0.1627, -3.469], ["F", 0.9361, 0.4397, -3.2], ["F", 0.0022, 0.9321, -2.55], ["F", 0.5585, 0.1106, -2.357], ["F", 0.4769, 0.3821, -2.133], ["F", 0.6442, 0.763, -1.362], ["F", 0.1492, 0.6956, -1.17], ["F", 0.9133, 0.2697, -1.055], ["F", 0.2743, 0.9564, -0.229], ["F", 0.7731, 0.5222, -0.055], ["F", 0.7731, 0.0222, 0.055], ["F", 0.2743, 0.4564, 0.229], ["F", 0.9133, 0.7697, 1.055], ["F", 0.1492, 0.1956, 1.17], ["F", 0.6442, 0.263, 1.362], ["F", 0.4769, 0.8821, 2.133], ["F", 0.5585, 0.6106, 2.357], ["F", 0.0022, 0.4321, 2.55], ["F", 0.9361, 0.9397, 3.2], ["F", 0.0231, 0.6627, 3.469], ["F", 0.5957, 0.7765, 4.503]], "relaxed_in": "r²SCAN+rVV10"}, "bulk_crystal": {"cell": {"a": 5.28, "b": 15.342, "c": 10.131, "beta": 90.61}, "sites": [["Mg", "4e", 0.0271, 0.2319, 0.1062], ["Au", "4e", 0.2695, 0.0228, 0.2447], ["Au", "4e", 0.4737, 0.7178, 0.6426], ["H", "4e", 0.0157, 0.5916, 0.9288], ["F", "4e", -0.0216, 0.1499, 0.5317], ["F", "4e", 0.0075, 0.5072, 0.8699], ["F", "4e", 0.0437, 0.11, 0.1716], ["F", "4e", 0.1577, 0.7399, 0.7306], ["F", "4e", 0.1334, 0.562, 0.6268], ["F", "4e", 0.2144, 0.1948, 0.9479], ["F", "4e", 0.2959, 0.702, 0.4779], ["F", "4e", 0.3445, 0.2326, 0.6921], ["F", "4e", 0.407, 0.1076, 0.3642], ["F", "4e", 0.4789, 0.5523, 0.3777], ["F", "4e", 0.4794, 0.5648, 0.8179]], "relaxed_in": "r²SCAN+rVV10", "starting_structure": "a calculated one from the Materials Project"}}, "ground_state": {"method": "r²SCAN+rVV10", "program": "dft", "energy_above_hull_meV_per_atom": 5, "magnetic_order": "none"}, "notes_on_the_results": {"notes": ["The layer changes its shape when it's freed, with atoms moving by up to 1.7 Å.", "Where the edges lie is less sure than the gap, since other valleys may come close.", "In HSE06, by the DFT code, at the same positions and without spin–orbit coupling, the layer's gap is 4.32 eV, direct or nearly so. The crystal's gap in HSE06 is 4.07 eV.", "In the DFT code's r²SCAN+rVV10, the layer's gap is 2.49 eV with spin–orbit coupling and 2.60 eV without.", "The remaining notes are on the crystal's structure and ground state.", "The ground state's band edges weren't searched for again with spin–orbit coupling, so its gap with that may be too wide."]}, "run_times": {"this_property": ["r²SCAN+rVV10 single point, 15 runs: from 15 s (30 atoms, 15 k-points, cell with vacuum) to 32 s (60 atoms, 30 k-points) on 16 vCPUs, summing to 6.1 min.", "r²SCAN+rVV10 single point (30 atoms, 8 k-points, cell with vacuum): 35 s on 4 vCPUs (Intel Xeon).", "r²SCAN+rVV10 relaxation in a fixed cell, 11 runs: from 36 s (30 atoms, 15 k-points, cell with vacuum, 7 steps) to 87 s (60 atoms, 30 k-points, 15 steps) on 16 vCPUs, summing to 9.3 min.", "r²SCAN+rVV10 single point with band energies, 4 runs (30 atoms, cell with vacuum): from 24 s (10 k-points, bands at 12 k-points) to 64 s (15 k-points, bands at 47 k-points) on 16 vCPUs, summing to 2.8 min.", "HSE06 single point with band energies, 2 runs: 33 s (30 atoms, 6 k-points, bands at 2 k-points, cell with vacuum) and 34 s (60 atoms, 12 k-points, bands at 1 k-point) on 32 vCPUs (AMD EPYC).", "r²SCAN+rVV10+SOC single point with band energies, 2 runs (30 atoms, 8 k-points, cell with vacuum): 50 s (with a search for the band edges over many further k-points) and 2.8 min (bands at 12 k-points) on 16 vCPUs.", "Together these used 6.4 vCPU-hours."]}}